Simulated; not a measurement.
{"formula": "Sr2Si2Se5", "space_group": "P2_1/c", "property": "point defect", "of": {"defect": "interstitial H"}, "method": {"name": "HSE06 supercell at one k-point, with the atoms held where r²SCAN+rVV10 left them after a search in PBEsol, and corrected for its size", "program": "VASP 6.6.1, with our DFT code for the band gap and the permittivities, and pydefect 0.10.1 for the correction", "known_error": "Hydrogen's levels were 0.09 eV from measured ones on average in eight semiconductors."}, "notes": ["Charges from +1 to −1 were calculated, in a supercell of 72 atoms whose images lie 12.0 Å apart. There, at one mean-value k-point, away from Γ, VASP relaxed 13 defect structures with PBEsol, and then, with r²SCAN+rVV10, the best at each charge that the defect held. A relaxation stops, often at its first step in the second functional, once it is predicted to gain under 4 meV more in the first or 8 meV in the second, and that gain is counted. One that runs out of steps may have up to 50 meV left. The size correction (after Kumagai and Oba) uses a static permittivity of 10.3 to 12.6 by axis.", "Only its likeliest places were calculated, so a lower one may have been missed. Only the nearest neighbours are listed, so longer bonds may be left out.", "The remaining notes are on the crystal's structure and ground state.", "The gap in r²SCAN+rVV10 is typically 20 to 30% too narrow, by our tests."], "caution": "Some of these results are doubtful; see the notes after them.", "structure": {"cell": {"a": 8.367, "b": 12.18, "c": 12.033, "beta": 130.97}, "sites": [["Sr", "4e", 0.0165, 0.1614, 0.4681], ["Sr", "4e", 0.4546, 0.6987, 0.521], ["Si", "4e", 0.161, 0.0507, 0.1583], ["Si", "4e", 0.49, 0.0174, 0.6911], ["Se", "4e", 0.0735, 0.2001, 0.2193], ["Se", "4e", 0.0937, 0.0845, 0.9386], ["Se", "4e", 0.2602, 0.5557, 0.9646], ["Se", "4e", 0.3311, 0.5086, 0.2872], ["Se", "4e", 0.4732, 0.7055, 0.7935]], "relaxed_in": "r²SCAN+rVV10", "starting_structure": "a guess, made by putting other elements into another crystal's structure, and relaxing or resizing it with learned potentials"}, "values": {"host_band_gap_eV": 2.85, "stable_charges": null, "transition_levels": [{"charges": "+1/-1", "above_valence_band_eV": null, "below_conduction_band_eV": null}]}, "ground_state": {"method": "r²SCAN+rVV10", "program": "our DFT code", "energy_above_hull_meV_per_atom": 0, "magnetic_order": "none"}, "notes_on_the_results": {"notes": ["VASP then ran HSE06 on two of the defect's structures and on the perfect cell, with the atoms held. Those are the states that were stable in r²SCAN or might become so, and the hybrid hasn't tested any other charge. The valence-band top is the perfect cell's highest level, moved by r²SCAN's step from its k-point to the true top, and the gap of 2.8 eV is HSE06's by our DFT code.", "As the Fermi level rises through the gap, the defect's charge seems to go from +1 to −1. (+1/−1) isn't settled: at a charge of 0, its electron might trap itself in so polar a crystal, and no distortion that would trap it was calculated. Whatever that state's energy, the charges +1 and −1 cross 1.47 eV above the valence-band top and 1.38 eV below the conduction-band bottom, so the donor level is at least that deep. The charge of −1 may not be stable at all, since the state at a charge of 0 may lie lower.", "Counting from the valence-band top, the study from r²SCAN+rVV10's energies, in the same gap, has (+1/−1) unsettled at 1.40 eV.", "At a charge of +1, it has 1 Se at 1.51 Å. At a charge of −1, it has 1 Si at 1.53 Å.", "HSE06 often makes so wide a gap too narrow, by a few tenths of an eV or, in the widest, by over 2 eV, so levels may lie further from one edge or both than is given, and one just inside the true gap may be missed."]}, "run_times": {"this_property": ["Our DFT code, r²SCAN single point (36 atoms, 12 k-points): 27 s on 4 vCPUs (AMD EPYC).", "Our DFT code, r²SCAN single point (36 atoms, 54 k-points): 24 s on 16 vCPUs (AMD EPYC).", "Our DFT code, r²SCAN single point with band energies, 4 runs (36 atoms): from 17 s (12 k-points, bands at 15 k-points) to 50 s (12 k-points, bands at 55 k-points) on 16 vCPUs, summing to 2.3 min.", "Our DFT code, HSE06 single point with band energies (36 atoms, 8 k-points, bands at 6 k-points): 12 min on 32 vCPUs (Intel Xeon).", "Our DFT code, r²SCAN DFPT Γ-point phonons, permittivity and Born charges with their ground state (36 atoms, 24 k-points, further k-points of its own for the field's response): 7.5 min on 16 vCPUs (Intel Xeon).", "pydefect, finite-size charge corrections, 42 runs: 2 to 4 s each on 4 vCPUs, summing to 1.7 min.", "Its runs, timed or not, include those on the perfect crystal, and the semilocal search for the defect's structures."]}}